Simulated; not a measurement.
{"series": "CCHCHCHCC* → CCCHCHCC* + H*, on the clean faces of conductors", "what_changes": "the face", "about": "These values are gathered from the members' own records, and the series may have further members that aren't given here. A pair of members is compared in the methods that have both. The methods disagree on it if two put it in opposite orders, each by more than any stated margin, and it's otherwise too close to tell if one is within that margin. Signs are counted likewise. A percentage is null where the mean size is within the margin. Agreement between methods doesn't show that they're right.", "quantities": [{"quantity": "the reaction's energy, in eV", "methods_and_checks": ["Plane-wave PAW DFT. rev-vdW-DF2 made the structures and vibrations, from starts that learned potentials proposed, and r²SCAN+rVV10, optB88-vdW and RPBE are single points on those structures. optB88-vdW is close kin to rev-vdW-DF2, so their agreement shows little, and RPBE has no dispersion, so it binds large fragments too weakly. A star marks what is adsorbed. Each fragment is alone in its cell on a clean face, where a film that grows is crowded and rough. Energies are electronic, with no zero-point energy unless they say so. Against 9 binding energies of H, O and small molecules on Ru, Rh and Ir, derived from measurements, the mean absolute error was 0.33 eV (29% of the mean size) in rev-vdW-DF2, 0.49 (43%) in r²SCAN+rVV10, 0.33 (29%) in optB88-vdW and 0.29 (25%) in RPBE. In rev-vdW-DF2, all of them were too strong. RPBE's error is mostly that of NH₃ and two alkanes, which it binds too weakly or not at all. In rev-vdW-DF2, 7 differences between them of over 0.2 eV (0.61 on average) were 25% off, and 100% had the right sign. So rev-vdW-DF2 missed our pass mark (0.2 eV and 25%, with differences under 50% off and 85% right in sign). Trends between faces are barely tested. No measured case had a halogen, a precursor or a large ligand, or was on Mo or a compound."], "members": [{"member": "C54-TiSi₂(131)", "rev-vdW-DF2": 0.3, "r²SCAN+rVV10": 0.43, "optB88-vdW": 0.43, "RPBE": 0.36}, {"member": "Ir(100)", "rev-vdW-DF2": -0.34, "r²SCAN+rVV10": -0.48, "optB88-vdW": -0.32, "RPBE": -0.27}, {"member": "Mo(111)", "rev-vdW-DF2": -0.49, "r²SCAN+rVV10": -0.6, "optB88-vdW": -0.4, "RPBE": -0.39}, {"member": "Mo(321)", "rev-vdW-DF2": -0.13, "r²SCAN+rVV10": -0.28, "optB88-vdW": -0.16, "RPBE": -0.32}, {"member": "NiAl(110)", "rev-vdW-DF2": 0.17, "r²SCAN+rVV10": 0.03, "optB88-vdW": 0.25, "RPBE": 0.47}, {"member": "Rh(100)", "rev-vdW-DF2": -0.16, "r²SCAN+rVV10": -0.34, "optB88-vdW": -0.03, "RPBE": 0.14}], "agreement": {"margin": 0.05, "all methods but RPBE": {"on_each_member's_sign": {"agree": 4, "disagree": 0, "too_close_to_tell": 2}, "on_each_pair's_order": {"agree": 14, "disagree": 1}}, "all methods": {"on_each_member's_sign": {"agree": 4, "disagree": 1, "too_close_to_tell": 1}, "on_each_pair's_order": {"agree": 12, "disagree": 2, "too_close_to_tell": 1}}, "r²SCAN+rVV10 against rev-vdW-DF2": {"on_each_member's_sign": {"agree": 5, "disagree": 0, "too_close_to_tell": 1}, "on_each_pair's_order": {"agree": 14, "disagree": 0, "too_close_to_tell": 1}, "mean_difference": -0.0983, "mean_absolute_difference_as_percent_of_the_mean_size": 53.5, "mean_absolute_difference_in_changes_between_members_as_percent_of_their_mean_size": 30.3}, "optB88-vdW against rev-vdW-DF2": {"on_each_member's_sign": {"agree": 5, "disagree": 0, "too_close_to_tell": 1}, "on_each_pair's_order": {"agree": 14, "disagree": 0, "too_close_to_tell": 1}, "mean_difference": 0.07, "mean_absolute_difference_as_percent_of_the_mean_size": 30.2, "mean_absolute_difference_in_changes_between_members_as_percent_of_their_mean_size": 20.7}, "RPBE against rev-vdW-DF2": {"on_each_member's_sign": {"agree": 5, "disagree": 1}, "on_each_pair's_order": {"agree": 12, "disagree": 1, "too_close_to_tell": 2}, "mean_difference": 0.107, "mean_absolute_difference_as_percent_of_the_mean_size": 64.2, "mean_absolute_difference_in_changes_between_members_as_percent_of_their_mean_size": 58.1}}}, {"quantity": "the barrier, as the rise from the reactants to the highest of them, the top and the products, in eV", "methods_and_checks": ["Plane-wave PAW DFT. rev-vdW-DF2 made the structures and vibrations, from starts that learned potentials proposed, and r²SCAN+rVV10, optB88-vdW and RPBE are single points on those structures. optB88-vdW is close kin to rev-vdW-DF2, so their agreement shows little, and RPBE has no dispersion, so it binds large fragments too weakly. A star marks what is adsorbed. Each fragment is alone in its cell on a clean face, where a film that grows is crowded and rough. Energies are electronic, with no zero-point energy unless they say so. Against 15 barriers of small molecules on Ru, Rh, Ir and NiAl, derived from measurements (three are those of functionals that match molecular beams, one of them RPBE), the mean absolute error was 0.41 eV (46% of the mean size) in rev-vdW-DF2, 0.50 (55%) in r²SCAN+rVV10, 0.35 (39%) in optB88-vdW and 0.16 (18%) in RPBE. On average rev-vdW-DF2 put the 7 from the gas 0.56 eV (77%) too low, the 5 splittings on the surface 0.29 eV (31%) too low and the 3 recombinations 0.28 eV (22%) too high. In rev-vdW-DF2, 29 differences between them of over 0.2 eV (0.87 on average) were 58% off, and 86% had the right sign. So rev-vdW-DF2 missed our pass mark (0.2 eV and 25%, with differences under 50% off and 85% right in sign). RPBE met it. Trends between faces are barely tested. No measured case had a halogen, a precursor or a large ligand, or was on Mo or a silicide."], "members": [{"member": "C54-TiSi₂(131)", "note": "The top moves an atom of the slab by 0.83 Å, so it doesn't simply lie on the face as that was cut. ", "rev-vdW-DF2": 1.45, "r²SCAN+rVV10": 1.57, "optB88-vdW": 1.52, "RPBE": 1.58}, {"member": "Ir(100)", "rev-vdW-DF2": 0.49, "r²SCAN+rVV10": 0.42, "optB88-vdW": 0.53, "RPBE": 0.56}, {"member": "Mo(111)", "rev-vdW-DF2": 0.62, "r²SCAN+rVV10": 0.61, "optB88-vdW": 0.76, "RPBE": 0.77}, {"member": "Mo(321)", "rev-vdW-DF2": 0.95, "r²SCAN+rVV10": 1.01, "optB88-vdW": 1.0, "RPBE": 1.06}, {"member": "NiAl(110)", "rev-vdW-DF2": 1.02, "r²SCAN+rVV10": 0.96, "optB88-vdW": 1.12, "RPBE": 1.31}, {"member": "Rh(100)", "rev-vdW-DF2": 0.51, "r²SCAN+rVV10": 0.38, "optB88-vdW": 0.66, "RPBE": 0.81}], "agreement": {"margin": 0.05, "all methods but RPBE": {"on_each_member's_sign": {"agree": 6, "disagree": 0}, "on_each_pair's_order": {"agree": 13, "disagree": 0, "too_close_to_tell": 2}}, "all methods": {"on_each_member's_sign": {"agree": 6, "disagree": 0}, "on_each_pair's_order": {"agree": 12, "disagree": 0, "too_close_to_tell": 3}}, "r²SCAN+rVV10 against rev-vdW-DF2": {"on_each_member's_sign": {"agree": 6, "disagree": 0}, "on_each_pair's_order": {"agree": 13, "disagree": 0, "too_close_to_tell": 2}, "mean_difference": -0.015, "mean_absolute_difference_as_percent_of_the_mean_size": 8.9, "mean_absolute_difference_in_changes_between_members_as_percent_of_their_mean_size": 25.4}, "optB88-vdW against rev-vdW-DF2": {"on_each_member's_sign": {"agree": 6, "disagree": 0}, "on_each_pair's_order": {"agree": 14, "disagree": 0, "too_close_to_tell": 1}, "mean_difference": 0.0917, "mean_absolute_difference_as_percent_of_the_mean_size": 10.9, "mean_absolute_difference_in_changes_between_members_as_percent_of_their_mean_size": 12.8}, "RPBE against rev-vdW-DF2": {"on_each_member's_sign": {"agree": 6, "disagree": 0}, "on_each_pair's_order": {"agree": 13, "disagree": 0, "too_close_to_tell": 2}, "mean_difference": 0.175, "mean_absolute_difference_as_percent_of_the_mean_size": 20.8, "mean_absolute_difference_in_changes_between_members_as_percent_of_their_mean_size": 25.7}}}]}